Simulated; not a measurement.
{"material": "amorphous SiO₂/largely crystalline HfO₂ with an oxide layer of 50% Al and 50% Bi", "family": "dipole layers between amorphous silica and largely crystalline hafnia", "design": {"dopant": "Bi", "codopant": "Al", "share": 50}, "added_cations_1e14_per_cm2": {"Al": 3.63, "Bi": 3.63}, "method": "Learned potentials made this structure. NEP89 quenched the two films, and PET-MAD relaxed them, and then, with every mass set to 25 u, melted the middle of the stack at 5000 K, held it at 3200 K for 4.5 ps, cooled it to 1400 K in 9 ps and then to 100 K, and relaxed it. r²SCAN at 500 eV (PAW, Γ point, dipole correction) then relaxed it for up to 12 steps, towards 0.12 eV/Å. Atoms tagged 0 stayed where the potentials put them, and those tagged 2 moved as one body. The undoped stacks' and crystalline oxides' values were calculated beforehand in the DFT code, with the same PAW files. A threshold shift is the vacuum step of a blank, which is the same stack with a layer of HfO₂, less this stack's.", "check_against_measurements": "This method missed its check: for six elements, differences between mean shifts were 0.32 V off, where 0.25 was allowed and predicting no change gives 0.44. That supports a large change's direction, and not its size. The other quantities are unchecked. Measured with Al alone, in other stacks: +40 mV for each 10¹⁴/cm² (Suarez-Segovia et al., IEEE Electron Device Letters), and +0.12 V for 0.56 nm of its oxide (Zheng et al., IEEE Transactions on Electron Devices, 2022). No measured shift was compared for Bi.", "limits": "There is no silicon channel, gate metal or fixed charge, and the layer was put at the interface by hand. The potentials have no explicit long-range electrostatics. PET-MAD's energies favour large dipoles more than r²SCAN's do, so it probably exaggerates differences between layers. The slab's free faces can set its gap. The melt's height is fixed by an assumed volume for each oxide, which the added thickness mostly repeats.", "note": "This is one small glass. Its step scatters from glass to glass by 0.6 to 1.2 V, depending on the layer, so only the mean of many is a prediction. A state's shares are as the DFT code divides it among the atoms, and another division would give other shares.", "zero_of_the_shifts": "The blank only adds HfO₂ to HfO₂, which should shift nothing, yet its vacuum step lies 0.26 ± 0.05 V from that of the stack with no layer, for an unknown cause. So the zero of these shifts is unsure by about that much, and those from the blank were mostly more negative than the measured ones.", "threshold_shift_of_all_cells_V": {"mean": -0.333, "standard_error": 0.073, "cells": 126, "mean_from_the_stack_with_no_layer": -0.07}, "r2SCAN": {"vacuum_step_hafnia_less_silica_eV": -0.858, "slab_gap_eV": 3.381, "highest_filled_state_shares": {"O": 0.9, "Si": 0.0, "Hf": 0.02, "Al": 0.01, "Bi": 0.06}, "lowest_empty_state_shares": {"O": 0.45, "Si": 0.02, "Hf": 0.04, "Al": 0.01, "Bi": 0.48}, "threshold_shift_V": -1.004, "largest_force_left_eV_per_angstrom": 0.095, "dopants": {"Al": {"effective_coordination_number": 4.3, "oxygen_bond_angstrom": 1.814, "share_of_its_oxygens_on_Si": 0.33, "share_of_its_oxygens_on_Hf": 0.56}, "Bi": {"effective_coordination_number": 3.35, "oxygen_bond_angstrom": 2.155, "share_of_its_oxygens_on_Si": 0.31, "share_of_its_oxygens_on_Hf": 0.69}}, "Si_O_Si_bridges": 41, "oxygens_on_one_Si": 14, "O_O_bonds": 0}, "structure_from_the_learned_potentials": {"cell_angstrom": [10.5, 10.5, 29.0], "elements": "O O O O Si O Si O O O O O Si O O Si Si Si O Si Si O O O Si O Si O O Si O O O Si O O O O O Si Si O O Si O O O O O Si Si O O O O O O Si Si O Si O O O Si Si O O Si O O Si O Hf Hf O O O O O O O O O O O O Hf O O Hf Hf O O O Hf Hf O O Hf O Hf Hf O Hf Hf Hf Hf O O Hf O Hf O O O O O O O O O O Hf O O O O Hf Hf Hf Hf O O O O Hf O Hf O O Hf O O O Al O Al Bi O O O O O Al Bi Bi O O Al O O Bi O", "tags": "01001111001000010100011011110001001000001110110010001011111100011010110121211222221112211222122211121112112111222212111121112122211212222221211111111111111111111111", "positions_angstrom": [[7.958, 3.794, 7.656], [6.169, 8.344, 9.931], [5.118, 6.359, 5.356], [9.864, 5.05, 6.105], [2.9, 9.717, 9.531], [0.762, 2.805, 9.766], [1.683, 7.791, 11.289], [5.742, 0.327, 12.324], [9.252, 0.925, 7.807], [0.346, 1.408, 5.674], [1.846, 3.983, 12.114], [6.62, 9.999, 7.67], [1.799, 3.466, 8.618], [5.679, 4.941, 7.444], [5.818, 0.955, 5.497], [7.216, 10.309, 11.756], [1.825, 1.175, 6.352], [4.721, 0.032, 13.62], [1.164, 7.209, 6.563], [4.845, 2.131, 6.047], [5.746, 4.946, 5.812], [6.289, 3.885, 9.765], [4.357, 4.576, 11.582], [1.703, 10.051, 6.357], [0.895, 1.337, 10.452], [3.131, 10.411, 13.412], [7.074, 7.484, 10.959], [3.807, 8.065, 16.486], [5.318, 7.782, 7.685], [0.31, 5.913, 7.137], [3.46, 8.271, 6.011], [0.427, 7.781, 10.248], [8.858, 8.914, 8.836], [5.643, 9.071, 8.619], [2.327, 6.303, 11.222], [2.117, 8.838, 8.436], [7.311, 4.863, 5.347], [4.976, 3.59, 5.295], [1.847, 2.175, 7.64], [2.095, 8.552, 6.837], [9.575, 7.564, 9.409], [8.344, 0.539, 12.654], [7.577, 0.241, 10.191], [9.296, 1.217, 6.178], [8.468, 6.919, 10.384], [2.932, 4.105, 9.587], [4.357, 10.012, 8.937], [9.771, 6.56, 8.162], [7.369, 8.689, 12.039], [6.4, 3.652, 8.128], [5.002, 7.804, 6.085], [8.697, 2.614, 5.601], [2.91, 8.773, 10.823], [8.28, 0.032, 5.628], [10.152, 0.363, 10.101], [6.614, 3.685, 12.448], [6.144, 4.138, 16.115], [8.888, 0.021, 9.16], [5.933, 4.548, 11.245], [1.196, 8.525, 12.645], [6.719, 10.214, 6.032], [3.318, 1.574, 5.774], [5.481, 2.404, 7.557], [1.013, 1.265, 12.075], [9.245, 0.914, 13.947], [8.514, 4.124, 6.159], [2.242, 0.638, 9.858], [6.064, 8.851, 5.408], [2.833, 4.756, 11.11], [5.285, 9.211, 14.315], [1.253, 4.799, 7.869], [4.74, 5.081, 16.077], [6.396, 2.384, 21.881], [8.991, 9.532, 19.553], [7.86, 2.382, 23.274], [7.849, 4.021, 19.815], [0.523, 4.834, 14.937], [1.143, 5.884, 21.884], [1.143, 9.389, 21.881], [1.146, 2.388, 21.891], [9.118, 9.398, 21.683], [3.907, 7.638, 23.64], [7.493, 9.612, 17.949], [2.163, 2.552, 17.878], [6.66, 7.86, 16.339], [6.713, 4.13, 23.703], [3.87, 9.399, 21.684], [0.99, 0.732, 18.331], [2.342, 0.41, 16.654], [3.905, 4.136, 23.65], [5.283, 7.633, 22.174], [7.865, 5.881, 23.272], [7.873, 0.734, 19.886], [1.468, 7.637, 23.693], [9.121, 2.385, 21.691], [5.277, 0.635, 22.173], [3.333, 2.079, 16.076], [5.024, 9.526, 18.338], [7.406, 2.353, 18.054], [0.027, 0.637, 22.176], [5.112, 0.886, 20.117], [6.314, 7.81, 18.346], [3.478, 9.249, 19.594], [6.718, 7.632, 23.699], [6.368, 4.068, 18.328], [6.279, 0.724, 18.54], [7.865, 9.386, 23.27], [3.635, 2.383, 19.569], [0.022, 0.259, 20.087], [0.278, 7.51, 16.846], [2.615, 5.884, 23.27], [6.392, 9.384, 21.884], [2.614, 2.386, 23.278], [9.153, 4.136, 23.647], [10.364, 4.498, 20.141], [1.461, 0.634, 23.702], [10.178, 2.351, 18.638], [2.51, 4.062, 19.899], [4.97, 7.46, 19.901], [9.916, 10.072, 17.683], [9.152, 0.634, 23.648], [10.254, 7.572, 19.77], [5.058, 4.082, 19.917], [8.8, 5.861, 19.595], [6.71, 0.635, 23.699], [2.594, 0.627, 19.644], [3.903, 0.637, 23.646], [1.464, 4.138, 23.705], [0.03, 7.637, 22.171], [0.903, 4.079, 18.545], [3.542, 5.817, 19.53], [0.029, 4.134, 22.179], [7.211, 5.9, 18.249], [9.12, 5.887, 21.687], [9.157, 7.638, 23.64], [3.872, 5.882, 21.687], [2.614, 9.389, 23.268], [3.87, 2.389, 21.692], [5.277, 4.131, 22.178], [1.892, 5.867, 18.223], [6.394, 5.88, 21.888], [0.86, 3.346, 13.676], [4.695, 5.524, 17.702], [4.929, 6.193, 14.96], [9.516, 2.512, 13.846], [1.126, 7.452, 18.626], [7.785, 7.806, 19.725], [5.173, 7.868, 15.392], [6.716, 2.784, 14.345], [3.548, 4.052, 15.809], [0.034, 10.461, 14.178], [4.802, 2.161, 17.839], [1.95, 2.203, 14.706], [4.889, 1.402, 14.656], [1.414, 10.269, 13.016], [9.645, 6.005, 15.898], [8.621, 9.304, 16.117], [9.763, 5.162, 17.797], [6.343, 6.13, 11.419], [8.648, 2.392, 19.648], [8.227, 0.709, 15.242], [1.826, 9.07, 18.215], [2.039, 8.891, 15.965], [2.472, 7.514, 19.947]]}, "structure_after_r2SCAN": {"cell_angstrom": [10.5, 10.5, 29.0], "elements": "O O O O Si O Si O O O O O Si O O Si Si Si O Si Si O O O Si O Si O O Si O O O Si O O O O O Si Si O O Si O O O O O Si Si O O O O O O Si Si O Si O O O Si Si O O Si O O Si O Hf Hf O O O O O O O O O O O O Hf O O Hf Hf O O O Hf Hf O O Hf O Hf Hf O Hf Hf Hf Hf O O Hf O Hf O O O O O O O O O O Hf O O O O Hf Hf Hf Hf O O O O Hf O Hf O O Hf O O O Al O Al Bi O O O O O Al Bi Bi O O Al O O Bi O", "tags": "01001111001000010100011011110001001000001110110010001011111100011010110121211222221112211222122211121112112111222212111121112122211212222221211111111111111111111111", "positions_angstrom": [[7.958, 3.794, 7.656], [6.203, 8.381, 9.94], [5.118, 6.359, 5.356], [9.864, 5.05, 6.105], [2.917, 9.691, 9.531], [0.781, 2.782, 9.769], [1.728, 7.71, 11.242], [5.886, 0.188, 12.179], [9.252, 0.925, 7.807], [0.346, 1.408, 5.674], [1.952, 3.864, 12.033], [6.62, 9.999, 7.67], [1.799, 3.466, 8.618], [5.679, 4.941, 7.444], [5.818, 0.955, 5.497], [7.381, 10.25, 11.686], [1.825, 1.175, 6.352], [4.904, -0.232, 13.454], [1.164, 7.209, 6.563], [4.845, 2.131, 6.047], [5.746, 4.946, 5.812], [6.322, 3.886, 9.748], [4.426, 4.526, 11.558], [1.703, 10.051, 6.357], [0.945, 1.311, 10.441], [3.32, 10.248, 13.204], [7.115, 7.465, 10.917], [4.25, 7.63, 16.298], [5.318, 7.782, 7.685], [0.31, 5.913, 7.137], [3.46, 8.271, 6.011], [0.436, 7.75, 10.241], [8.858, 8.914, 8.836], [5.643, 9.071, 8.619], [2.357, 6.222, 11.157], [2.117, 8.838, 8.436], [7.311, 4.863, 5.347], [4.976, 3.59, 5.295], [1.847, 2.175, 7.64], [2.095, 8.552, 6.837], [9.582, 7.557, 9.4], [8.492, 0.5, 12.6], [7.666, 0.279, 10.154], [9.296, 1.217, 6.178], [8.469, 6.845, 10.312], [2.986, 4.063, 9.536], [4.357, 10.012, 8.937], [9.771, 6.56, 8.162], [7.584, 8.643, 11.959], [6.4, 3.652, 8.128], [5.002, 7.804, 6.085], [8.697, 2.614, 5.601], [2.954, 8.691, 10.772], [8.28, 0.032, 5.628], [10.231, 0.317, 10.072], [6.774, 3.712, 12.37], [6.655, 3.847, 15.827], [8.948, 0.017, 9.142], [5.998, 4.552, 11.226], [1.282, 8.437, 12.608], [6.719, 10.214, 6.032], [3.318, 1.574, 5.774], [5.481, 2.404, 7.557], [1.088, 1.2, 12.068], [9.402, 0.747, 13.937], [8.514, 4.124, 6.159], [2.294, 0.622, 9.867], [6.064, 8.851, 5.408], [2.913, 4.691, 11.067], [5.405, 8.869, 14.033], [1.253, 4.799, 7.869], [5.221, 4.762, 15.813], [6.964, 1.974, 21.586], [9.516, 9.114, 19.275], [8.429, 1.972, 22.978], [8.366, 3.637, 19.546], [0.918, 4.54, 14.81], [1.711, 5.474, 21.589], [1.711, 8.979, 21.586], [1.714, 1.977, 21.596], [9.687, 8.987, 21.388], [4.475, 7.228, 23.345], [8.013, 9.171, 17.691], [2.665, 2.147, 17.642], [7.087, 7.554, 16.006], [7.281, 3.72, 23.408], [4.438, 8.988, 21.389], [1.492, 0.335, 18.067], [2.78, 0.009, 16.345], [4.473, 3.726, 23.355], [5.851, 7.222, 21.879], [8.433, 5.471, 22.977], [8.408, 0.331, 19.58], [2.036, 7.227, 23.398], [9.689, 1.975, 21.396], [5.845, 0.224, 21.878], [3.722, 1.74, 15.858], [5.544, 9.132, 18.058], [7.928, 1.985, 17.786], [0.595, 0.227, 21.88], [5.679, 0.503, 19.815], [6.824, 7.396, 18.042], [4.007, 8.844, 19.306], [7.286, 7.222, 23.404], [6.9, 3.69, 18.049], [6.812, 0.329, 18.224], [8.434, 8.976, 22.975], [4.179, 1.978, 19.293], [0.565, -0.169, 19.801], [0.713, 7.132, 16.647], [3.183, 5.474, 22.975], [6.96, 8.974, 21.589], [3.182, 1.976, 22.983], [9.721, 3.726, 23.352], [10.906, 4.102, 19.865], [2.029, 0.224, 23.407], [10.693, 1.96, 18.379], [3.047, 3.662, 19.617], [5.505, 7.056, 19.606], [10.412, 9.704, 17.393], [9.72, 0.224, 23.353], [10.788, 7.169, 19.52], [5.597, 3.692, 19.626], [9.32, 5.464, 19.334], [7.278, 0.224, 23.404], [3.143, 0.22, 19.349], [4.471, 0.227, 23.351], [2.033, 3.728, 23.41], [0.598, 7.227, 21.876], [1.426, 3.691, 18.278], [4.064, 5.421, 19.261], [0.597, 3.724, 21.884], [7.772, 5.513, 17.906], [9.688, 5.477, 21.392], [9.725, 7.228, 23.345], [4.441, 5.472, 21.392], [3.182, 8.979, 22.973], [4.438, 1.979, 21.397], [5.845, 3.721, 21.883], [2.413, 5.476, 17.948], [6.962, 5.47, 21.593], [1.087, 3.036, 13.567], [5.229, 5.188, 17.434], [5.369, 5.855, 14.669], [9.658, 2.353, 13.926], [1.644, 7.051, 18.368], [8.3, 7.391, 19.44], [5.562, 7.532, 15.127], [6.974, 2.534, 14.083], [4.064, 3.694, 15.561], [0.214, 10.326, 14.125], [5.312, 1.781, 17.545], [2.246, 1.951, 14.575], [5.185, 1.037, 14.524], [1.586, 10.169, 12.973], [10.004, 5.664, 15.738], [9.101, 8.959, 15.839], [10.262, 4.746, 17.563], [6.34, 6.15, 11.393], [9.16, 1.998, 19.363], [8.403, 0.363, 15.181], [2.325, 8.675, 17.953], [2.495, 8.466, 15.731], [3.0, 7.115, 19.679]]}, "run_times": ["melt and quench of 2 cells with the learned potential PET-MAD, 64 runs (164 atoms): 3,528 to 5,524 s each on 4 vCPUs (AMD EPYC).", "r²SCAN relaxation, 128 runs (164 atoms): 132 to 892 s each on 16 vCPUs (AMD EPYC, Intel Xeon).", "HSE06 single point, 4 runs (164 atoms): 434 to 742 s each on 16 vCPUs (AMD EPYC, Intel Xeon)."]}